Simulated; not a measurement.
{"formula": "Li(H2SeO3)(HSeO3)", "space_group": "Pc", "property": "the band gap in LAK, TASK, mTASK or HLE17, semilocal stand-ins for a hybrid", "method": {"name": "a meta-GGA made for gaps, starting from the crystal as relaxed in r²SCAN", "program": "VASP 6.6.1", "settings": {"functional": "mTASK"}, "run_in": "mTASK", "in_general": "Each meta-GGA is self-consistent on the ground state's structure and magnetic order, without spin–orbit coupling. Against measured gaps, our mean signed errors for s–p semiconductors and for insulators over 4.5 eV were: TASK +0.1 and −0.5 eV, mTASK +0.4 and +0.5, LAK −0.2 and −2.4, HLE17 −0.3 and −1.7, and r²SCAN −0.6 and −2.5. All were low for oxides with empty d shells, and TASK averaged −0.7 in oxides and fluorides. VASP gives the levels, and our own scripts find the band edges. Any check in GPAW calls Libxc through a wrapper of our own for LAK and HLE17, and makes some of its PAW files afresh."}, "structure": {"cell": {"a": 5.46, "b": 7.935, "c": 7.137, "beta": 122.91}, "sites": [["Li", "2a", 0, 0.2395, 0], ["H", "2a", 0.0072, 0.392, 0.6063], ["H", "2a", 0.4996, 0.2269, 0.5605], ["H", "2a", 0.9039, 0.1485, 0.3317], ["Se", "2a", 0.33, 0.1008, 0.7752], ["Se", "2a", 0.6149, 0.3935, 0.2282], ["O", "2a", 0.0764, 0.0247, 0.5226], ["O", "2a", 0.171, 0.2724, 0.8038], ["O", "2a", 0.4164, 0.2904, 0.3009], ["O", "2a", 0.5792, 0.2045, 0.7204], ["O", "2a", 0.8094, 0.2291, 0.1973], ["O", "2a", 0.9015, 0.4801, 0.4811]], "relaxed_in": "r²SCAN", "starting_structure": "a measured one, of the deuterated compound, from the Crystallography Open Database"}, "values": {"band_gap_in_mTASK_in_eV": 5.84, "excess_of_the_least_direct_gap_over_the_band_gap_in_mTASK_in_eV": 0.08}, "notes_on_the_results": {"notes": ["Band gap in mTASK, by VASP, on the structure that r²SCAN gave: 5.84 eV, indirect, from the zone-boundary point k = (0.5, 0, 0) to the zone-boundary point k = (0.5, 0.5, 0). The least direct gap is 5.93 eV, at the zone-boundary point k = (0.5, 0.5, 0). Here k is in the reciprocal axes of the conventional cell.", "Band gap in r²SCAN itself, by our DFT code in the ground state: 4.80 eV, indirect, from the zone-boundary point k = (0.5, 0, 0) to the zone-boundary point k = (0.5, 0.5, 0)."]}, "run_times": {"this_calculation": ["VASP, mTASK ground state and band-edge search (24 atoms, 40 k-points): 7.2 min on 16 vCPUs (AMD EPYC)."]}}